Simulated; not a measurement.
{"material": "amorphous SiO₂/largely crystalline HfO₂ with an oxide layer of 50% Al and 50% Mg, at 3.6×10¹⁴ cations/cm²", "family": "thinner and thicker dipole layers between amorphous silica and largely crystalline hafnia", "design": {"dopant": "Mg", "codopant": "Al", "share": 50, "cations": 4}, "added_cations_1e14_per_cm2": {"Al": 1.81, "Mg": 1.81}, "method": "Learned potentials made this structure. NEP89 quenched the two films, and PET-MAD relaxed them, and then, with every mass set to 25 u, melted the middle of the stack at 5000 K, held it at 3200 K for 4.5 ps, cooled it to 1400 K in 9 ps and then to 100 K, and relaxed it. r²SCAN at 500 eV (PAW, Γ point, dipole correction) then relaxed it for up to 12 steps, towards 0.12 eV/Å. Atoms tagged 0 stayed where the potentials put them, and those tagged 2 moved as one body. The undoped stacks' and crystalline oxides' values were calculated beforehand in the DFT code, with the same PAW files. A threshold shift is the vacuum step of a blank, which is the same stack with a layer of HfO₂, less this stack's. The blank's layer has as many cations as this one. What HSE06 adds to the blank is taken from a blank with eight. No cell was tested for whether bonds still join the silica to the hafnia.", "check_against_measurements": "At this dose the method failed its check. With La, Al and Y, mean shifts from the blank were 0.165 V off, where predicting no shift gives 0.166, though the three came out in the measured order. From the stack with no layer, which wasn't the check's zero, they were 0.05 V off. The measured values were interpolated or scaled from other doses, and the other elements and quantities are unchecked at this one. Measured with Al alone, in other stacks: +40 mV for each 10¹⁴/cm² (Suarez-Segovia et al., IEEE Electron Device Letters), and +0.12 V for 0.56 nm of its oxide (Zheng et al., IEEE Transactions on Electron Devices, 2022). Measured with Mg alone, in other stacks: −0.2 V (Ritzenthaler et al., ICICDT 2015) and −0.5 V (Sato et al., VLSI Symposium 2008), both at unknown doses.", "limits": "There is no silicon channel, gate metal or fixed charge, and the layer was put at the interface by hand. The potentials have no explicit long-range electrostatics. PET-MAD's energies favour large dipoles more than r²SCAN's do, so it probably exaggerates differences between layers. The slab's free faces can set its gap. The melt's height is fixed by an assumed volume for each oxide, which the added thickness mostly repeats.", "note": "This is one small glass. Its step scatters from glass to glass by 0.6 to 1.2 V, depending on the layer, so only the mean of many is a prediction. A state's shares are as the DFT code divides it among the atoms, and another division would give other shares.", "zero_of_the_shifts": "The blank only adds HfO₂ to HfO₂, which should shift nothing, yet its vacuum step lies 0.21 ± 0.05 V from that of the stack with no layer, for an unknown cause. So the zero of these shifts is unsure by about that much, and those from the blank were mostly more negative than the measured ones. This layer's mean shift is negative from the blank and positive from the stack with no layer, so the calculation doesn't show which way it moves a threshold.", "threshold_shift_of_all_cells_V": {"mean": -0.054, "standard_error": 0.075, "cells": 126, "mean_from_the_stack_with_no_layer": 0.156}, "r2SCAN": {"vacuum_step_hafnia_less_silica_eV": -2.009, "slab_gap_eV": 3.761, "highest_filled_state_shares": {"O": 0.95, "Si": 0.04, "Hf": 0.0, "Mg": 0.01, "Al": 0.0}, "lowest_empty_state_shares": {"O": 0.38, "Si": 0.0, "Hf": 0.61, "Mg": 0.0, "Al": 0.0}, "threshold_shift_V": 0.396, "largest_force_left_eV_per_angstrom": 0.083, "dopants": {"Al": {"effective_coordination_number": 3.99, "oxygen_bond_angstrom": 1.782, "share_of_its_oxygens_on_Si": 0.12, "share_of_its_oxygens_on_Hf": 0.88}, "Mg": {"effective_coordination_number": 4.15, "oxygen_bond_angstrom": 2.034, "share_of_its_oxygens_on_Si": 0.56, "share_of_its_oxygens_on_Hf": 0.67}}, "Si_O_Si_bridges": 41, "oxygens_on_one_Si": 14, "O_O_bonds": 0}, "structure_from_the_learned_potentials": {"cell_angstrom": [10.5, 10.5, 27.0], "elements": "O O O O O O Si O O O O Si O Si O O O O O O Si Si O O O Si O O Si Si O O Si O O O Si Si O O O Si O Si O Si O O O O O Si Si Si O O Si Si O Si O Si O Si O O O Si O O O Si O Hf Hf O O Hf O Hf Hf O O Hf O O Hf O O O O O Hf Hf Hf O O O O O O Hf O Hf O O O Hf O Hf O Hf Hf Hf O O Hf O O O O O O Hf O O O O O O O O Hf O O O Hf Hf O O Hf Hf O O Mg Al Mg O O O O Al O", "tags": "011100101001001010101011100101000010110010110100011001110010010011011101122211221122222221111111222122221222111221111121211112221121122121222111111111111", "positions_angstrom": [[5.513, 0.102, 5.39], [9.538, 0.95, 9.804], [9.476, 7.129, 12.058], [6.103, 7.051, 10.287], [1.048, 9.253, 6.154], [4.401, 6.578, 8.278], [4.32, 3.23, 9.468], [0.268, 1.223, 5.349], [6.475, 2.565, 11.612], [9.171, 1.807, 7.335], [7.974, 6.078, 5.221], [9.077, 1.769, 15.565], [6.774, 4.021, 6.199], [9.333, 6.546, 7.963], [8.299, 10.429, 12.17], [2.059, 8.61, 8.467], [9.676, 9.044, 10.336], [5.366, 3.629, 8.281], [9.555, 6.572, 9.551], [2.837, 3.448, 8.841], [5.078, 7.685, 9.235], [8.251, 4.642, 6.0], [4.58, 4.249, 10.736], [6.571, 7.871, 12.689], [4.671, 3.816, 13.235], [6.03, 10.327, 8.404], [4.247, 4.987, 6.236], [6.43, 0.254, 9.926], [10.263, 1.562, 8.488], [2.368, 8.666, 10.021], [8.074, 7.434, 7.408], [4.642, 2.486, 5.982], [9.298, 1.867, 5.715], [9.106, 3.44, 5.278], [0.276, 0.376, 12.043], [2.879, 0.58, 5.889], [5.736, 1.163, 11.122], [10.174, 7.547, 10.673], [4.71, 0.629, 7.864], [7.489, 8.835, 5.294], [10.44, 1.852, 14.633], [4.408, 0.924, 6.274], [1.312, 7.674, 10.777], [1.812, 0.808, 11.534], [7.22, 0.104, 7.351], [5.666, 3.941, 11.981], [5.75, 8.758, 8.167], [9.016, 5.047, 7.389], [2.831, 7.26, 6.333], [1.795, 2.28, 10.983], [2.218, 10.2, 10.477], [1.318, 0.357, 6.269], [1.547, 7.996, 7.06], [1.544, 3.497, 9.891], [2.111, 4.21, 13.933], [1.537, 4.803, 10.78], [7.268, 7.373, 5.974], [4.265, 6.544, 6.656], [4.276, 6.527, 12.289], [5.257, 3.793, 6.668], [1.049, 0.831, 7.806], [5.799, 6.689, 11.876], [5.643, 7.14, 6.014], [7.098, 10.354, 5.739], [4.466, 1.786, 10.268], [3.936, 8.369, 10.168], [0.276, 7.023, 7.342], [9.465, 10.457, 11.074], [6.602, 5.245, 12.1], [0.274, 3.033, 9.006], [8.124, 0.929, 5.077], [9.822, 7.419, 13.601], [0.507, 8.528, 13.646], [0.482, 1.915, 21.492], [0.482, 7.17, 21.491], [5.735, 3.068, 21.914], [3.867, 1.985, 15.128], [7.486, 0.396, 17.709], [9.236, 8.319, 21.915], [9.233, 9.755, 20.387], [0.677, 0.798, 17.843], [9.282, 9.978, 18.214], [2.227, 8.317, 21.917], [7.482, 7.171, 21.496], [7.482, 0.666, 19.906], [3.981, 0.665, 19.904], [2.232, 4.504, 20.394], [5.732, 8.319, 21.923], [9.232, 5.877, 21.864], [5.895, 4.71, 18.271], [6.363, 2.096, 17.317], [8.694, 8.257, 14.505], [5.17, 8.902, 16.75], [0.238, 4.131, 14.552], [9.397, 8.663, 16.507], [9.276, 7.248, 17.948], [7.486, 3.392, 20.099], [3.982, 5.917, 19.909], [0.485, 5.908, 19.911], [5.53, 0.267, 12.484], [0.484, 3.382, 20.102], [3.982, 7.168, 21.495], [5.729, 0.628, 21.861], [2.231, 9.753, 20.386], [4.05, 4.308, 16.272], [0.482, 8.632, 20.092], [2.235, 5.875, 21.865], [5.734, 4.508, 20.39], [2.23, 5.228, 18.276], [4.08, 1.955, 17.088], [5.49, 7.285, 18.025], [5.732, 9.756, 20.391], [9.236, 4.506, 20.393], [7.346, 6.663, 17.979], [0.479, 4.436, 16.372], [4.096, 0.063, 16.866], [0.976, 10.356, 14.149], [3.497, 7.604, 16.734], [2.23, 3.064, 21.922], [9.09, 4.648, 18.277], [3.982, 3.391, 20.105], [10.113, 5.949, 14.194], [0.745, 7.562, 16.576], [4.08, 5.775, 17.683], [2.157, 2.039, 17.619], [9.231, 0.625, 21.859], [3.983, 8.639, 20.106], [0.482, 0.658, 19.907], [5.896, 9.968, 18.351], [0.234, 10.201, 16.093], [7.481, 5.918, 19.911], [9.279, 1.889, 17.233], [7.044, 9.513, 13.49], [9.232, 3.067, 21.919], [5.73, 5.877, 21.863], [7.369, 8.674, 16.876], [7.482, 1.922, 21.488], [0.354, 5.849, 17.743], [7.481, 8.639, 20.104], [2.231, 0.623, 21.858], [3.981, 1.918, 21.49], [7.613, 3.793, 17.145], [1.867, 9.703, 18.122], [5.582, 9.512, 14.873], [4.099, 0.217, 14.166], [3.673, 3.677, 14.64], [2.99, 5.131, 12.027], [8.121, 0.438, 15.506], [2.516, 0.643, 12.98], [8.432, 3.244, 15.285], [2.537, 9.623, 15.087], [2.118, 8.735, 16.596], [7.398, 5.573, 16.369]]}, "structure_after_r2SCAN": {"cell_angstrom": [10.5, 10.5, 27.0], "elements": "O O O O O O Si O O O O Si O Si O O O O O O Si Si O O O Si O O Si Si O O Si O O O Si Si O O O Si O Si O Si O O O O O Si Si Si O O Si Si O Si O Si O Si O O O Si O O O Si O Hf Hf O O Hf O Hf Hf O O Hf O O Hf O O O O O Hf Hf Hf O O O O O O Hf O Hf O O O Hf O Hf O Hf Hf Hf O O Hf O O O O O O Hf O O O O O O O O Hf O O O Hf Hf O O Hf Hf O O Mg Al Mg O O O O Al O", "tags": "011100101001001010101011100101000010110010110100011001110010010011011101122211221122222221111111222122221222111221111121211112221121122121222111111111111", "positions_angstrom": [[5.513, 0.102, 5.39], [9.535, 0.967, 9.798], [9.494, 7.134, 12.008], [6.15, 7.061, 10.252], [1.048, 9.253, 6.154], [4.401, 6.578, 8.278], [4.322, 3.24, 9.467], [0.268, 1.223, 5.349], [6.577, 2.598, 11.487], [9.171, 1.807, 7.335], [7.974, 6.078, 5.221], [9.164, 1.763, 15.376], [6.774, 4.021, 6.199], [9.333, 6.546, 7.963], [8.375, 10.454, 12.14], [2.059, 8.61, 8.467], [9.702, 9.041, 10.272], [5.366, 3.629, 8.281], [9.571, 6.554, 9.544], [2.837, 3.448, 8.841], [5.095, 7.68, 9.226], [8.251, 4.642, 6.0], [4.602, 4.255, 10.742], [6.665, 7.896, 12.639], [4.903, 3.758, 13.247], [6.03, 10.327, 8.404], [4.247, 4.987, 6.236], [6.458, 0.26, 9.909], [10.263, 1.562, 8.488], [2.4, 8.676, 10.006], [8.074, 7.434, 7.408], [4.642, 2.486, 5.982], [9.298, 1.867, 5.715], [9.106, 3.44, 5.278], [0.357, 0.324, 11.968], [2.879, 0.58, 5.889], [5.795, 1.2, 11.084], [10.205, 7.549, 10.633], [4.71, 0.629, 7.864], [7.489, 8.835, 5.294], [10.551, 1.841, 14.489], [4.408, 0.924, 6.274], [1.338, 7.701, 10.775], [1.876, 0.826, 11.462], [7.22, 0.104, 7.351], [5.772, 3.958, 11.926], [5.75, 8.758, 8.167], [9.016, 5.047, 7.389], [2.831, 7.26, 6.333], [1.78, 2.311, 10.97], [2.298, 10.232, 10.4], [1.318, 0.357, 6.269], [1.547, 7.996, 7.06], [1.537, 3.522, 9.869], [2.259, 4.193, 13.803], [1.548, 4.835, 10.748], [7.268, 7.373, 5.974], [4.265, 6.544, 6.656], [4.386, 6.51, 12.307], [5.257, 3.793, 6.668], [1.049, 0.831, 7.806], [5.894, 6.7, 11.846], [5.643, 7.14, 6.014], [7.098, 10.354, 5.739], [4.482, 1.8, 10.279], [3.956, 8.34, 10.181], [0.276, 7.023, 7.342], [9.521, 10.444, 11.031], [6.709, 5.262, 12.019], [0.271, 3.041, 8.991], [8.124, 0.929, 5.077], [9.919, 7.39, 13.53], [0.62, 8.476, 13.556], [0.589, 1.922, 21.322], [0.589, 7.177, 21.321], [5.842, 3.075, 21.744], [3.935, 1.953, 15.049], [7.583, 0.39, 17.53], [9.343, 8.327, 21.745], [9.34, 9.762, 20.217], [0.761, 0.799, 17.681], [9.379, 9.978, 18.063], [2.334, 8.325, 21.747], [7.589, 7.178, 21.326], [7.588, 0.673, 19.736], [4.088, 0.673, 19.734], [2.339, 4.511, 20.224], [5.84, 8.326, 21.753], [9.34, 5.884, 21.694], [6.02, 4.718, 18.107], [6.451, 2.085, 17.163], [8.798, 8.229, 14.429], [5.24, 8.893, 16.63], [0.376, 4.092, 14.382], [9.512, 8.635, 16.4], [9.384, 7.213, 17.813], [7.592, 3.399, 19.929], [4.089, 5.924, 19.739], [0.592, 5.916, 19.741], [5.622, 0.315, 12.451], [0.591, 3.39, 19.932], [4.088, 7.175, 21.325], [5.836, 0.635, 21.691], [2.338, 9.76, 20.216], [4.158, 4.281, 16.173], [0.589, 8.64, 19.922], [2.342, 5.883, 21.695], [5.841, 4.516, 20.22], [2.328, 5.219, 18.115], [4.174, 1.915, 16.995], [5.589, 7.281, 17.895], [5.839, 9.763, 20.222], [9.343, 4.513, 20.223], [7.44, 6.652, 17.803], [0.59, 4.379, 16.208], [4.142, 0.021, 16.802], [1.074, 10.314, 14.034], [3.584, 7.579, 16.593], [2.337, 3.072, 21.752], [9.184, 4.625, 18.098], [4.09, 3.398, 19.935], [10.238, 5.918, 14.096], [0.855, 7.533, 16.43], [4.178, 5.776, 17.532], [2.248, 2.025, 17.512], [9.338, 0.632, 21.689], [4.09, 8.646, 19.936], [0.588, 0.666, 19.738], [6.01, 9.973, 18.198], [0.325, 10.183, 15.95], [7.588, 5.925, 19.741], [9.354, 1.868, 17.048], [7.15, 9.536, 13.45], [9.34, 3.074, 21.749], [5.837, 5.884, 21.694], [7.476, 8.658, 16.735], [7.59, 1.929, 21.318], [0.459, 5.814, 17.565], [7.588, 8.647, 19.935], [2.338, 0.63, 21.688], [4.088, 1.925, 21.32], [7.703, 3.788, 16.952], [1.937, 9.691, 17.97], [5.668, 9.552, 14.799], [4.19, 0.224, 14.041], [3.797, 3.646, 14.551], [3.031, 5.193, 11.959], [8.209, 0.428, 15.307], [2.6, 0.665, 12.892], [8.513, 3.228, 15.102], [2.644, 9.603, 14.955], [2.216, 8.72, 16.457], [7.495, 5.568, 16.184]]}, "run_times": ["melt and quench of 2 cells with the learned potential PET-MAD, 64 runs (153 atoms): 1,910 to 5,342 s each on 4 vCPUs (AMD EPYC, Intel Xeon).", "r²SCAN relaxation, 128 runs (153 atoms): 105 to 599 s each on 16 vCPUs (AMD EPYC, Intel Xeon).", "HSE06 single point, 3 runs (153 atoms): 315 to 392 s each on 16 vCPUs (AMD EPYC)."]}